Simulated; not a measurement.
{"formula": "CsMnSbCl6", "space_group": "P312", "property": "refractive index and optical absorption", "method": {"name": "r²SCAN+U+rVV10 by independent particles, moved to HSE06's gap, without excitons, local fields, phonons or spin–orbit coupling", "program": "dft", "known_error": "We have no test on magnets, and in our tests on 54 other crystals with direct gaps over 1.2 eV, it missed the refractive index measured below the gap by 3% on average."}, "notes": ["In a magnet one shift for all transitions is crude, and those within an ion's own shell, which colour many such crystals, are missing.", "Spin–orbit coupling, which is left out, narrows the band gap by an estimated 0.29 eV, and may move the onsets by as much.", "The onsets share the error of HSE06's gap. We have no test on such salts of divalent manganese, and in our tests on ten ionic halides without moments, to which it gave 4 to 6 eV, HSE06 was 1.1 to 2.6 eV narrower than the measured band gap.", "The remaining notes are on the crystal's structure and ground state.", "In our tests on five chlorides and bromides, the gap in r²SCAN with a U was up to 1.5 eV too narrow.", "With spin–orbit coupling a gap in r²SCAN+U+rVV10 is usually too narrow, so it needn't be nearer the real one than the gap without.", "r²SCAN+U+rVV10 can choose the wrong magnetic order, or give one to a crystal that really has none."], "caution": "The crystal's structure or ground state is in some doubt; see the notes after the results.", "values": {"refractive_index_at_long_wavelengths": 1.83, "electronic_permittivity": 3.34, "refractive_index_at_589_nm": 1.89, "refractive_index_at_589_nm_by_polarisation": {"across c": 1.9, "along c": 1.86}, "birefringence_at_long_wavelengths": 0.032, "birefringence_at_589_nm": 0.039, "abbe_number": 18, "onset_of_direct_absorption_at_1_per_μm_eV": 4.33, "onset_above_band_gap_eV": 0.02, "onset_of_direct_absorption_at_10_per_μm_eV": 4.42, "direct_absorption_at_589_nm_per_μm": 0, "efficiency_of_an_ideal_solar_cell_0.5_μm_thick_by_direct_absorption_percent": 0.0}, "structure": {"cell": {"a": 6.751, "c": 7.649}, "sites": [["Cs", "1a", 0, 0, 0], ["Mn", "1d", "1/3", "2/3", 0.5], ["Sb", "1f", "2/3", "1/3", 0.5], ["Cl", "6l", 0.0131, 0.3785, 0.6952]], "relaxed_in": "r²SCAN+U+rVV10 (U = 1.7 eV on Mn)", "starting_structure": "a calculated one from the Alexandria database"}, "ground_state": {"method": "r²SCAN+U+rVV10", "program": "dft", "energy_above_hull_meV_per_atom": 59, "magnetic_order": "ferromagnetic", "kind_of_order_is_decided_in_this_method": false}, "notes_on_the_results": {"notes": ["Every transition is moved up by 0.57 eV, which makes the least direct gap 4.33 eV, as in HSE06. That is also its band gap, to within 0.02 eV.", "The transition across r²SCAN+U+rVV10's least direct gap, at A, is allowed: its Kane energy 2|p|²/m is 1.12 eV, as a mean over polarisations (0.00 across c and 3.4 along c).", "The polarisations' onsets lie close together: their spread, from where one reaches 1 per μm to where all do, is 0.01 eV.", "Up to 11 eV, the mean ε₂, smoothed by 0.1 eV, has peaks of 8.0 at 4.7 eV and 4.8 at 6.8 eV.", "The remaining notes are on the crystal's structure and ground state.", "The magnetic order is undecided, since the lowest states are too close to rank with confidence.", "The gap depends on the order: in r²SCAN+U+rVV10 and on the same k-points, another state, with opposed spins and no net moment, has a gap that is 0.06 eV wider."]}, "run_times": {"this_property": ["HSE06 single point with band energies (9 atoms, 3×3×3 k-mesh, bands at 5 k-points, spin-polarised): 50 s on 16 vCPUs (Intel Xeon).", "r²SCAN+U+rVV10 single point with independent-particle optics (9 atoms, 192 k-points, 101 bands, k·p interpolation between the k-points, spin-polarised): 63 s on 16 vCPUs (Intel Xeon).", "r²SCAN+U+rVV10 single point with independent-particle optics (9 atoms, 192 k-points, 1 k-point for the optics, 30 empty bands, spin-polarised): 66 s on 16 vCPUs (Intel Xeon).", "Together these used 48 vCPU-minutes."]}}